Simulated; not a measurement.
{"formula": "BaAu4In2", "space_group": "I4/mmm", "property": "Bader charges", "method": {"name": "r²SCAN, with Bader's analysis of the density", "program": "our DFT code", "known_error": "In our tests on over 100 crystals, our DFT code's and VASP's mean charges of an element differed by 0.01 e in the median, and by about 0.3 e at most, in perchlorates, where our DFT code's match a calculation with all the electrons."}, "notes": ["A Bader charge is not an oxidation state: in a salt it's usually smaller, and in an alloy it also counts how the atoms share the space.", "Our own script averages the atoms' charges, and gives any maximum of the density on a bond between two like atoms of a non-metal or metalloid to those atoms.", "Electrons between the atoms, as in an electride, count as an atom's unless the density has a maximum there.", "The values leave out spin–orbit coupling."], "structure": {"cell": {"a": 7.309, "c": 5.897}, "sites": [["Ba", "2a", 0, 0, 0], ["Au", "8h", 0.3085, 0.3085, 0], ["In", "4d", 0, 0.5, 0.25]], "relaxed_in": "r²SCAN", "starting_structure": "a calculated one from the Alexandria database"}, "values": {"mean_charges_e": {"Ba": 1.34, "Au": -0.63, "In": 0.59}, "mean_basin_volumes_Å3": {"Ba": 23.6, "Au": 23.9, "In": 19.0}}, "ground_state": {"method": "r²SCAN", "program": "our DFT code", "energy_above_hull_meV_per_atom": 51, "magnetic_order": "none"}, "run_times": {"this_property": ["Our DFT code, r²SCAN single point with Bader charges (7 atoms, 9×9×9 k-mesh): 23 s on 4 vCPUs (Intel Xeon)."]}}